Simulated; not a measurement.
{"series": "Capture at the (+2/+1) level of Cl_C in 4H-SiC, alone and with a neighbouring defect", "what_changes": "the neighbour", "about": "These values are gathered from the members' own records, and the series may have further members that aren't given here. A pair of members is compared in the methods that have both. The methods disagree on it if two put it in opposite orders, each by more than any stated margin, and it's otherwise too close to tell if one is within that margin. Signs are counted likewise. A percentage is null where the mean size is within the margin. Agreement between methods doesn't show that they're right.", "quantities": [{"quantity": "the level above the valence band, in eV", "methods_and_checks": ["DFT, in supercells of 120 to 224 sites, with the screened hybrid HSE06, r²SCAN with 1/ε∞ of exact exchange (DD-r²SCAN), the middle-range hybrid HISS and plain r²SCAN. Each has its own band edges and its own curves, along the line between the two charges' minima. A small v is a vacancy. HSE06's levels passed their lab check, missing 55 measured ones, mostly in Si, Ge and GaN, by 0.13 eV on average (10% of the gap), while HISS's and r²SCAN's failed it. HSE06's differences within a host missed by 0.14 eV, nearly their own mean size, its only three in oxides were about 0.4 eV too shallow, and no gate oxide or silicon nitride was checked."], "members": [{"member": "Cl_C", "note": "It lies on the hexagonal site of C. Its own record has further notes.", "HSE06": 2.21, "DD-r²SCAN": 2.39, "HISS": 2.62, "r²SCAN": 1.78}, {"member": "Cl_C–v_C", "note": "It lies on the hexagonal site of C and the hexagonal site of C. Its own record has further notes.", "DD-r²SCAN": 1.43, "HISS": 1.6, "r²SCAN": 0.93}, {"member": "Cl_C–v_Si", "note": "It lies on the hexagonal site of Si and the quasi-cubic site of C. Its own record has further notes.", "HSE06": 0.84, "r²SCAN": 0.44}, {"member": "Cl_C–H_i", "note": "It lies on the quasi-cubic site of C. Its own record has further notes.", "HSE06": 2.27, "DD-r²SCAN": 2.36, "HISS": 2.64}, {"member": "B_C–Cl_C", "note": "It lies on the hexagonal site of C and the quasi-cubic site of C. Its own record has further notes.", "HSE06": 2.19, "DD-r²SCAN": 2.27, "HISS": 2.48, "r²SCAN": 1.71}, {"member": "B_Si–Cl_C", "note": "It lies on the hexagonal site of C and the quasi-cubic site of Si. Its own record has further notes.", "HSE06": 2.27, "DD-r²SCAN": 2.35, "HISS": 2.63, "r²SCAN": 1.78}, {"member": "C_Si–Cl_C", "note": "It lies on the hexagonal site of C and the quasi-cubic site of Si. Its own record has further notes.", "HSE06": 1.98, "DD-r²SCAN": 2.2, "HISS": 2.41, "r²SCAN": 1.61}, {"member": "Cl_C–N_C", "note": "It lies on the hexagonal site of C and the hexagonal site of C.", "HSE06": 2.32, "DD-r²SCAN": 2.4, "HISS": 2.68, "r²SCAN": 1.83}, {"member": "Cl_C–N_i", "note": "It lies on the quasi-cubic site of C. +1 is never the stable charge. Its own record has further notes. At the charge +2 the two parts aren't bonded to each other, but lie on opposite sides of one Si. At the charge +1 the two parts aren't bonded to each other, but lie on opposite sides of one Si.", "HSE06": 2.3, "DD-r²SCAN": 2.39, "HISS": 2.67}, {"member": "Cl_C–F_i", "note": "It lies on the quasi-cubic site of C. Its own record has further notes.", "HSE06": 2.27, "DD-r²SCAN": 2.37, "HISS": 2.66, "r²SCAN": 1.79}, {"member": "Al_Si–Cl_C", "note": "It lies on the hexagonal site of C and the hexagonal site of Si. Its own record has further notes.", "HSE06": 2.13, "DD-r²SCAN": 2.21, "HISS": 2.49}, {"member": "Cl_C–Si_C", "note": "It lies on the hexagonal site of C and the quasi-cubic site of C. Its own record has further notes.", "HSE06": 2.21, "DD-r²SCAN": 2.4, "HISS": 2.63, "r²SCAN": 1.79}, {"member": "Cl_C–P_C", "note": "It lies on the hexagonal site of C and the quasi-cubic site of C. Its own record has further notes.", "HSE06": 2.43, "DD-r²SCAN": 2.51, "HISS": 2.78, "r²SCAN": 1.97}, {"member": "Cl_C–P_Si", "note": "It lies on the hexagonal site of C and the hexagonal site of Si. Its own record has further notes.", "HSE06": 2.25, "DD-r²SCAN": 2.33, "HISS": 2.61, "r²SCAN": 1.76}, {"member": "Cl_C–Sc_Si", "note": "It lies on the quasi-cubic site of C and the quasi-cubic site of Si. Its own record has further notes.", "HSE06": 2.23, "DD-r²SCAN": 2.32, "HISS": 2.58, "r²SCAN": 1.76}, {"member": "Cl_C–Ti_Si", "note": "It lies on the quasi-cubic site of C and the quasi-cubic site of Si. Its own record has further notes.", "HSE06": 2.23, "DD-r²SCAN": 2.33, "HISS": 2.59, "r²SCAN": 1.77}, {"member": "Cl_C–V_Si", "note": "It lies on the quasi-cubic site of C and the quasi-cubic site of Si. Its own record has further notes.", "HSE06": 2.24, "DD-r²SCAN": 2.34, "HISS": 2.59, "r²SCAN": 1.78}, {"member": "Cl_C–Ga_Si", "note": "It lies on the hexagonal site of Si and the quasi-cubic site of C. Its own record has further notes.", "HSE06": 2.25, "DD-r²SCAN": 2.35, "HISS": 2.62, "r²SCAN": 1.78}]}, {"quantity": "the mean of the two charges' relaxation energies, in eV", "methods_and_checks": ["DFT, in supercells of 120 to 224 sites, with the screened hybrid HSE06, r²SCAN with 1/ε∞ of exact exchange (DD-r²SCAN), the middle-range hybrid HISS and plain r²SCAN. Each has its own band edges and its own curves, along the line between the two charges' minima. A small v is a vacancy. These missed their lab check: 20 in HSE06, mostly in GaN, were too large by 0.17 eV on average (53% of their mean), as an offset and not a factor, though changes within a host were good to 28%."], "members": [{"member": "Cl_C", "note": "It lies on the hexagonal site of C. Its own record has further notes.", "HSE06": 0.37, "DD-r²SCAN": 0.43, "HISS": 0.48, "r²SCAN": 0.33}, {"member": "Cl_C–v_C", "note": "It lies on the hexagonal site of C and the hexagonal site of C. Its own record has further notes.", "HSE06": 0.5, "HISS": 0.59, "r²SCAN": 0.48}, {"member": "Cl_C–v_Si", "note": "It lies on the hexagonal site of Si and the quasi-cubic site of C. Its own record has further notes.", "HSE06": 0.28, "HISS": 0.41, "r²SCAN": 0.25}, {"member": "Cl_C–H_i", "note": "It lies on the quasi-cubic site of C. Its own record has further notes.", "HISS": 0.65}, {"member": "B_C–Cl_C", "note": "It lies on the hexagonal site of C and the quasi-cubic site of C. Its own record has further notes.", "HSE06": 0.49, "r²SCAN": 0.5}, {"member": "B_Si–Cl_C", "note": "It lies on the hexagonal site of C and the quasi-cubic site of Si. Its own record has further notes.", "HSE06": 0.5, "r²SCAN": 0.51}, {"member": "C_Si–Cl_C", "note": "It lies on the hexagonal site of C and the quasi-cubic site of Si. Its own record has further notes.", "HISS": 0.67, "r²SCAN": 0.51}, {"member": "Cl_C–N_C", "note": "It lies on the hexagonal site of C and the hexagonal site of C.", "HSE06": 0.56, "DD-r²SCAN": 0.66, "r²SCAN": 0.56}, {"member": "Cl_C–N_i", "note": "It lies on the quasi-cubic site of C. +1 is never the stable charge. Its own record has further notes. At the charge +2 the two parts aren't bonded to each other, but lie on opposite sides of one Si. At the charge +1 the two parts aren't bonded to each other, but lie on opposite sides of one Si.", "HSE06": 0.47, "DD-r²SCAN": 0.57, "r²SCAN": 0.47}, {"member": "Cl_C–F_i", "note": "It lies on the quasi-cubic site of C. Its own record has further notes.", "HSE06": 0.49, "r²SCAN": 0.49}, {"member": "Al_Si–Cl_C", "note": "It lies on the hexagonal site of C and the hexagonal site of Si. Its own record has further notes.", "DD-r²SCAN": 0.57, "HISS": 0.59, "r²SCAN": 0.48}, {"member": "Cl_C–Si_C", "note": "It lies on the hexagonal site of C and the quasi-cubic site of C. Its own record has further notes.", "HSE06": 0.35, "DD-r²SCAN": 0.41, "HISS": 0.45, "r²SCAN": 0.31}, {"member": "Cl_C–P_C", "note": "It lies on the hexagonal site of C and the quasi-cubic site of C. Its own record has further notes.", "HSE06": 0.47, "DD-r²SCAN": 0.57, "r²SCAN": 0.44}, {"member": "Cl_C–P_Si", "note": "It lies on the hexagonal site of C and the hexagonal site of Si. Its own record has further notes.", "HSE06": 0.47, "DD-r²SCAN": 0.59, "r²SCAN": 0.49}, {"member": "Cl_C–Sc_Si", "note": "It lies on the quasi-cubic site of C and the quasi-cubic site of Si. Its own record has further notes.", "HSE06": 0.48, "DD-r²SCAN": 0.58, "r²SCAN": 0.48}, {"member": "Cl_C–Ti_Si", "note": "It lies on the quasi-cubic site of C and the quasi-cubic site of Si. Its own record has further notes.", "HSE06": 0.47, "DD-r²SCAN": 0.58, "r²SCAN": 0.44}, {"member": "Cl_C–V_Si", "note": "It lies on the quasi-cubic site of C and the quasi-cubic site of Si. Its own record has further notes.", "DD-r²SCAN": 0.57}, {"member": "Cl_C–Ga_Si", "note": "It lies on the hexagonal site of Si and the quasi-cubic site of C. Its own record has further notes.", "HSE06": 0.49, "DD-r²SCAN": 0.59, "r²SCAN": 0.49}]}, {"quantity": "the classical barrier to capturing a hole, in eV, where the level is in the gap and the curves give one under 2.5", "methods_and_checks": ["DFT, in supercells of 120 to 224 sites, with the screened hybrid HSE06, r²SCAN with 1/ε∞ of exact exchange (DD-r²SCAN), the middle-range hybrid HISS and plain r²SCAN. Each has its own band edges and its own curves, along the line between the two charges' minima. A small v is a vacancy. These missed their lab check: half of 16 in HSE06 were 0.12 to 2.3 eV where the measured activation energy is under 0.09, so a high one doesn't show that the real capture is slow."], "members": [{"member": "Cl_C", "note": "It lies on the hexagonal site of C. Its own record has further notes."}, {"member": "Cl_C–v_C", "note": "It lies on the hexagonal site of C and the hexagonal site of C. Its own record has further notes."}, {"member": "Cl_C–v_Si", "note": "It lies on the hexagonal site of Si and the quasi-cubic site of C. Its own record has further notes.", "r²SCAN": 0.03}, {"member": "Cl_C–H_i", "note": "It lies on the quasi-cubic site of C. Its own record has further notes. HSE06's, DD-r²SCAN's and HISS's rest on an extended curve."}, {"member": "B_C–Cl_C", "note": "It lies on the hexagonal site of C and the quasi-cubic site of C. Its own record has further notes. HSE06's, DD-r²SCAN's and HISS's rest on an extended curve."}, {"member": "B_Si–Cl_C", "note": "It lies on the hexagonal site of C and the quasi-cubic site of Si. Its own record has further notes."}, {"member": "C_Si–Cl_C", "note": "It lies on the hexagonal site of C and the quasi-cubic site of Si. Its own record has further notes."}, {"member": "Cl_C–N_C", "note": "It lies on the hexagonal site of C and the hexagonal site of C."}, {"member": "Cl_C–N_i", "note": "It lies on the quasi-cubic site of C. +1 is never the stable charge. Its own record has further notes. At the charge +2 the two parts aren't bonded to each other, but lie on opposite sides of one Si. At the charge +1 the two parts aren't bonded to each other, but lie on opposite sides of one Si. HSE06's, DD-r²SCAN's and HISS's rest on an extended curve."}, {"member": "Cl_C–F_i", "note": "It lies on the quasi-cubic site of C. Its own record has further notes."}, {"member": "Al_Si–Cl_C", "note": "It lies on the hexagonal site of C and the hexagonal site of Si. Its own record has further notes."}, {"member": "Cl_C–Si_C", "note": "It lies on the hexagonal site of C and the quasi-cubic site of C. Its own record has further notes. HSE06's, DD-r²SCAN's, HISS's and r²SCAN's rest on an extended curve."}, {"member": "Cl_C–P_C", "note": "It lies on the hexagonal site of C and the quasi-cubic site of C. Its own record has further notes. HSE06's is over 2.5."}, {"member": "Cl_C–P_Si", "note": "It lies on the hexagonal site of C and the hexagonal site of Si. Its own record has further notes. HSE06's and DD-r²SCAN's rest on an extended curve."}, {"member": "Cl_C–Sc_Si", "note": "It lies on the quasi-cubic site of C and the quasi-cubic site of Si. Its own record has further notes. HSE06's, DD-r²SCAN's and HISS's rest on an extended curve."}, {"member": "Cl_C–Ti_Si", "note": "It lies on the quasi-cubic site of C and the quasi-cubic site of Si. Its own record has further notes. HSE06's, DD-r²SCAN's and HISS's rest on an extended curve."}, {"member": "Cl_C–V_Si", "note": "It lies on the quasi-cubic site of C and the quasi-cubic site of Si. Its own record has further notes. r²SCAN's rests on an extended curve."}, {"member": "Cl_C–Ga_Si", "note": "It lies on the hexagonal site of Si and the quasi-cubic site of C. Its own record has further notes. HSE06's, DD-r²SCAN's and HISS's rest on an extended curve."}]}]}